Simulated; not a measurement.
{"formula": "PbDyCuSe3", "space_group": "Pnma", "property": "lattice thermal conductivity", "of": {"temperature_K": 600}, "method": {"name": "the phonons' Boltzmann equation with three-phonon, four-phonon and isotope scattering, and wave-like tunnelling between branches, on forces from r²SCAN", "program": "Our DFT code, phono3py 4.13 and FourPhonon 1.3, with our own scripts for the force constants", "known_error": "In our tests near 300 K, some in PBEsol, crystals that were too anharmonic for this method or had imaginary modes came out at 0.3 to 4 times the measured value."}, "notes": ["The crystal is taken as perfectly ordered, and any mixing of its elements on one kind of site, as in a solid solution, would usually lower the conductivity, and greatly if their masses differ widely.", "Wavevectors q are in the reciprocal axes of the conventional cell.", "The vibrations are calculated without spin–orbit coupling, which can shift them with such heavy atoms.", "Our tests of these vibrations against measurement had no crystal with a partly filled 4f shell in the core.", "The remaining notes are on the crystal's structure and ground state.", "Dy is calculated as trivalent, with its 4f electrons held in the core, so their moment and levels are left out. Its PAW file is pslibrary's, regenerated with an added f projector that was set by agreement with VASP.", "r²SCAN puts Cu's and Ag's filled d levels too high, so such a compound's gap is typically 0.6 to 1.1 eV too narrow, and can close.", "With spin–orbit coupling a gap in r²SCAN is usually too narrow, so it needn't be nearer the real one than the gap without.", "The ground state's values with spin–orbit coupling are our DFT code's without it, plus the changes that VASP finds in r²SCAN, since our DFT code can't add it with our PAW files that hold 4f electrons in the core."], "caution": "Some of these results are doubtful; see the notes after them.", "values": {"conductivity_W_per_m_K": null}, "structure": {"cell": {"a": 10.607, "b": 4.05, "c": 13.555}, "sites": [["Pb", "4c", 0.2219, 0.25, 0.004], ["Dy", "4c", 0.4795, 0.25, 0.2427], ["Cu", "4c", 0.2643, 0.25, 0.7215], ["Se", "4c", 0.0893, 0.25, 0.6066], ["Se", "4c", 0.2334, 0.25, 0.3293], ["Se", "4c", 0.453, 0.25, 0.6156]], "relaxed_in": "r²SCAN", "starting_structure": "a calculated one from the Materials Project"}, "ground_state": {"method": "r²SCAN", "program": "our DFT code", "energy_above_hull_meV_per_atom": 0, "magnetic_order_without_4f_moments": "none"}, "notes_on_the_results": {"notes": ["The conductivity isn't settled, since in displacements as large as thermal motion's at 600 K the cubic forces are 32.7% of the harmonic ones, and we trust force constants of the lattice at rest only up to 30%. The fitted force constants give no imaginary phonon.", "Its phonons' widths are on average 20.2% of their frequencies, counting none as over 100%, where we trust this perturbation theory only up to 8%. Without four-phonon scattering, whose calculated rates are unsure once they are so high, the mean width would be 10.2%. The solution itself came to 0.30 W/(m K), as a mean over directions. That and the figures below may be far off, and count as no values. In our tests, crystals that were too anharmonic mostly came out at 0.4 to 0.9 times their measured conductivities, but CuI at 4 times. The force constants were fitted to the forces in 58 randomly displaced supercells, with Born charges found by perturbation theory in our DFT code with r²SCAN.", "By direction, the solution came to 0.31 W/(m K) along a, 0.39 along b and 0.20 along c.", "The heat capacity is 1.70 MJ/(m³ K). In displacements as large as classical thermal motion's, the cubic forces are 33% of the harmonic ones. The strongest bonds set that figure, which says little of a loosely held atom. Over all the modes, most of which carry little heat, the phonons' widths are on average 20.2% of their frequencies, and would be 10.2% without four-phonon scattering. Four-phonon collisions make 36% of the scattering of those that carry the heat.", "Half of the heat is carried by phonons below 44 cm⁻¹, and nine tenths below 108, in a spectrum that reaches 201. Half is carried by free paths of over 0.76 nm, in modes that hold 3.2% of the heat capacity. Half is carried by phonons that are faster than 1.3 km/s, and half by those that live longer than 0.64 ps. These medians follow whichever modes still carry the heat, so more scattering can raise them.", "By frequency, in steps of 20 cm⁻¹ from zero, the shares of the heat are 21, 25, 16, 9, 15, 6, 2 and 2%, with 4% above 160. By branch, counted from the lowest at each wavevector, the first 6 carry 10, 11, 3, 2, 4 and 8%, and the other 66 together 61%.", "These are the 8 modes with the largest shares of the heat on this mesh of 325 wavevectors, each with its number of equivalent wavevectors, its frequency, speed and lifetime, and their joint share: branch 6 at q = (1/5, 0, 0), ×2, 20 cm⁻¹, 2.5 km/s, 8.2 ps, 4.2%; branch 2 at q = (0, 1/13, 1/5), ×4, 14 cm⁻¹, 1.7 km/s, 7.8 ps, 3.1%; branch 1 at q = (0, 1/13, 0), ×2, 11 cm⁻¹, 1.7 km/s, 9.2 ps, 2.2%; branch 2 at q = (1/5, 0, 1/5), ×4, 13 cm⁻¹, 1.5 km/s, 6.7 ps, 1.9%; branch 6 at q = (1/5, 0, 1/5), ×4, 23 cm⁻¹, 1.8 km/s, 4.1 ps, 1.9%; branch 2 at q = (0, 1/13, 0), ×2, 13 cm⁻¹, 2.0 km/s, 4.5 ps, 1.5%; branch 1 at q = (0, 0, 1/5), ×2, 7 cm⁻¹, 1.4 km/s, 12 ps, 1.4%; branch 1 at q = (1/5, 1/13, 1/5), ×8, 17 cm⁻¹, 1.5 km/s, 2.6 ps, 1.4%. The modes nearest Γ also stand for the longer waves that the mesh misses, so their shares, and those of the lowest frequencies, depend on the mesh. The four-phonon rates are sampled at random, so the lifetime and share of a mode that is scattered mostly that way can be far off.", "It would be 30% higher without four-phonon scattering, the same with one isotope of each element, and the same by relaxation times, which treat every collision as resisting the flow. Tunnelling between modes gives 65% of it, or 0.20 W/(m K), which is left out of the shares of the heat above. Our own correction for the longest sound waves, which phono3py's mesh samples poorly, gives 4% of the conductivity. In grains of 100 nm, whose walls scatter every phonon, it is 0.30 W/(m K), or 100% as much. That includes 0.20 W/(m K) of tunnelling, which was calculated again with the walls' scattering added to the modes' widths. Of the heat in those grains, tunnelling aside, half is carried below 46 cm⁻¹ and nine tenths below 108, and the lowest three branches carry 23%. With tunnelling, the conductivity within such a grain is 0.30 W/(m K) along a, 0.39 along b and 0.20 along c. Tunnelling isn't calculated again for the mean values without four-phonon scattering and with one isotope of each element, but is held at 0.20 W/(m K).", "By the fitted force constants, the lowest optical mode at Γ is 15 cm⁻¹, moving the atoms mostly along b, with 96% of its kinetic energy on Pb; and the lowest mode of the waves that double the cell, at q = (0, 0, 1/2), is 15 cm⁻¹, moving the atoms mostly along b, with 93% of its kinetic energy on Pb. Under 40 cm⁻¹ the fit can be off by tens of cm⁻¹, and can hide a weak instability. A mode can be low because its atoms are heavy, so these shares needn't show which atom is held most loosely.", "At 600 K its phonons are strongly damped. Heat then also shifts their frequencies, which is left out, and can change the value by a third or more. The 4f levels of Dy, which scatter phonons and hold heat in a real crystal, are left out.", "A separate calculation of its harmonic spectrum, by frozen waves, found no imaginary mode at its own wavevectors.", "The remaining notes are on the crystal's structure and ground state.", "The ground state's band edges weren't searched for again with spin–orbit coupling, so its gap with that may be too wide."]}, "run_times": {"this_property": ["Drawing of randomly displaced supercells: 2 s on 4 vCPUs (Intel Xeon).", "Our DFT code, r²SCAN single point, 62 runs: from 23 s (120 atoms, 2 k-points) to 6.7 min (120 atoms, 12 k-points) on 16 vCPUs, summing to 97 min.", "Our DFT code, r²SCAN DFPT permittivity and Born charges with their ground state (24 atoms, 32 k-points, 224-point k-mesh for the field's response in a reduced basis): 25 min on 32 vCPUs (Intel Xeon).", "phono3py and FourPhonon, phonon Boltzmann transport with three-phonon scattering and randomly sampled four-phonon processes, after a fit of force constants to given forces (24 atoms, 325 three-phonon q-points): 6.4 min on 16 vCPUs (AMD EPYC).", "Together these used 41 vCPU-hours."]}}